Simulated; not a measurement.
{"formula": "Fe2VGa", "space_group": "P4/mmm", "property": "Bader charges", "method": {"name": "r²SCAN, with Bader's analysis of the density", "program": "our DFT code", "known_error": "In our tests on over 100 crystals, our DFT code's and VASP's mean charges of an element differed by 0.01 e in the median, and by about 0.3 e at most, in perchlorates, where our DFT code's match a calculation with all the electrons."}, "notes": ["A Bader charge is not an oxidation state: in a salt it's usually smaller, and in an alloy it also counts how the atoms share the space.", "Our own script averages the atoms' charges, and gives any maximum of the density on a bond between two like atoms of a non-metal or metalloid to those atoms.", "Electrons between the atoms, as in an electride, count as an atom's unless the density has a maximum there.", "The remaining notes are on the crystal's structure and ground state.", "r²SCAN puts the magnetic metals Cr, Fe and Co too low in energy beside many of their compounds, so one that has been made can seem unstable, most of all where that element is among its competing phases.", "r²SCAN can give a metal moments that are too large, or that the real one lacks, and can choose the wrong order."], "caution": "The crystal's structure or ground state is in some doubt; see the notes after the results.", "structure": {"cell": {"a": 2.927, "c": 5.628}, "sites": [["Fe", "2g", 0, 0, 0.2438], ["V", "1c", 0.5, 0.5, 0], ["Ga", "1d", 0.5, 0.5, 0.5]], "relaxed_in": "r²SCAN", "starting_structure": "a calculated one from the Open Quantum Materials Database"}, "values": {"mean_charges_e": {"Fe": -0.43, "V": 0.93, "Ga": -0.06}, "mean_basin_volumes_Å3": {"Fe": 12.8, "V": 9.8, "Ga": 12.9}}, "ground_state": {"method": "r²SCAN", "program": "our DFT code", "energy_above_hull_meV_per_atom": 88, "magnetic_order": "antiferromagnetic"}, "notes_on_the_results": {"notes": ["The remaining notes are on the crystal's structure and ground state.", "Another structure of this formula, one from the Materials Project in space group Fm-3m, lies 70 meV per atom below the crystal.", "In its magnetic order, a distortion strains the crystal by up to 1.9%, which is averaged out in the structure that is given."]}, "run_times": {"this_property": ["Our DFT code, r²SCAN single point with Bader charges (8 atoms, 864 k-points, spin-polarised): 57 s on 16 vCPUs (Intel Xeon)."]}}